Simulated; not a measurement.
{"series": "Guests at the coincidence interface of Cu(111) with C-terminated 3C-SiC(-1-1-1)", "what_changes": "the guest", "about": "These values are gathered from the members' own records, and the series may have further members that aren't given here. A pair of members is compared in the methods that have both. The methods disagree on it if two put it in opposite orders, each by more than any stated margin, and it's otherwise too close to tell if one is within that margin. Signs are counted likewise. A percentage is null where the mean size is within the margin. Agreement between methods doesn't show that they're right.", "quantities": [{"quantity": "segregation energy, in eV: the guest's lowest form at the interface less its lowest in the bulk, so negative where it's bound", "methods_and_checks": [{"for": ["H", "C", "O", "F", "Mg", "Al", "Si", "P", "S", "Cl", "Ti", "Ni", "Zn", "Zr", "Ru", "Pd", "Ag", "In", "Sn", "Ta", "W"], "about": "r²SCAN relaxations, from a learned potential's search, with the other methods as single points on those structures, scaled to their own lattices. They're at 0 K, with one guest in a small periodic cell. In our tests on 6 cases at interfaces, twice the area moved the lowest segregation energy by 0.04 eV on average (8% of the mean size, and at most 0.11 eV), and the change in the work of separation by 0.07 eV on average (8% of the mean size, and at most 0.18 eV). Harder searches on other potentials found a form over 0.05 eV lower, in the bulk or at the interface, in none of 20 random cases, and on the faces in 4 of 20. None of those tests had a compound wire or SiO2. Too few measurements could be compared to pass or fail our segregation energies at interfaces. Against the only one, a loosely measured enthalpy at Al's interface with Al₂O₃, r²SCAN bound the guest too weakly, by 57% of the measured size."}, {"for": ["Mn", "Co"], "about": "r²SCAN relaxations, from a learned potential's search, with the other methods as single points on those structures, scaled to their own lattices. They're at 0 K, with one guest in a small periodic cell. In our tests on 6 cases at interfaces, twice the area moved the lowest segregation energy by 0.04 eV on average (8% of the mean size, and at most 0.11 eV), and the change in the work of separation by 0.07 eV on average (8% of the mean size, and at most 0.18 eV). Harder searches on other potentials found a form over 0.05 eV lower, in the bulk or at the interface, in none of 20 random cases, and on the faces in 4 of 20. None of those tests had a compound wire or SiO2. Too few measurements could be compared to pass or fail our segregation energies at interfaces. Against the only one, a loosely measured enthalpy at Al's interface with Al₂O₃, r²SCAN bound the guest too weakly, by 57% of the measured size."}], "members": [{"member": "H", "r²SCAN": -0.48, "PBEsol": -0.2, "RPBE": -0.6}, {"member": "C", "r²SCAN": -0.31, "PBEsol": -0.21, "RPBE": -0.63}, {"member": "O", "r²SCAN": -1.03, "PBEsol": -1.13, "RPBE": -1.12}, {"member": "F", "r²SCAN": -0.59, "PBEsol": -0.52, "RPBE": -0.54}, {"member": "Mg", "r²SCAN": -1.05, "PBEsol": -0.97, "RPBE": -0.9}, {"member": "Al", "note": "In RPBE, at the interface, there's no value. Another form or spin state lies over 0.05 eV below r²SCAN's lowest there, in that method.", "r²SCAN": -0.28, "PBEsol": -0.33}, {"member": "Si", "r²SCAN": -0.56, "PBEsol": -0.55, "RPBE": -0.53}, {"member": "P", "r²SCAN": -0.86, "PBEsol": -0.82, "RPBE": -0.76}, {"member": "S", "r²SCAN": -1.04, "PBEsol": -0.97, "RPBE": -0.96}, {"member": "Cl", "r²SCAN": -0.77, "PBEsol": -0.75, "RPBE": -0.72}, {"member": "Ti", "r²SCAN": -1.97, "PBEsol": -1.96, "RPBE": -1.82}, {"member": "Mn", "r²SCAN": -0.72, "PBEsol": -0.68, "RPBE": -0.61}, {"member": "Co", "r²SCAN": -0.21, "PBEsol": -0.14, "RPBE": -0.16}, {"member": "Ni", "r²SCAN": -0.04, "PBEsol": -0.03, "RPBE": -0.02}, {"member": "Zn", "r²SCAN": -0.07, "PBEsol": -0.06, "RPBE": -0.07}, {"member": "Zr", "r²SCAN": -2.07, "PBEsol": -2.04, "RPBE": -1.95}, {"member": "Ru", "r²SCAN": -0.17, "PBEsol": -0.15, "RPBE": -0.19}, {"member": "Pd", "r²SCAN": 0.01, "PBEsol": 0.01, "RPBE": -0.04}, {"member": "Ag", "r²SCAN": -0.04, "PBEsol": -0.04, "RPBE": -0.09}, {"member": "In", "r²SCAN": -0.12, "PBEsol": -0.07, "RPBE": -0.17}, {"member": "Sn", "r²SCAN": -0.3, "PBEsol": -0.24, "RPBE": -0.32}, {"member": "Ta", "r²SCAN": -1.64, "PBEsol": -1.67, "RPBE": -1.54}, {"member": "W", "r²SCAN": -0.86, "PBEsol": -1.0, "RPBE": -0.79}], "agreement": {"margin": 0.05, "PBEsol against r²SCAN": {"on_each_member's_sign": {"agree": 20, "disagree": 0, "too_close_to_tell": 3}, "on_each_pair's_order": {"agree": 228, "disagree": 1, "too_close_to_tell": 24}, "mean_difference": 0.0283, "mean_absolute_difference_as_percent_of_the_mean_size": 8.5, "mean_absolute_difference_in_changes_between_members_as_percent_of_their_mean_size": 12.0}, "RPBE against r²SCAN": {"on_each_member's_sign": {"agree": 19, "disagree": 0, "too_close_to_tell": 3}, "on_each_pair's_order": {"agree": 206, "disagree": 4, "too_close_to_tell": 21}, "mean_difference": 0.0164, "mean_absolute_difference_as_percent_of_the_mean_size": 12.1, "mean_absolute_difference_in_changes_between_members_as_percent_of_their_mean_size": 16.9}}}, {"quantity": "change in the ideal work of separation, in eV for each guest, when the interface is parted into two free faces, with the guest on the face of the wire", "methods_and_checks": [{"for": ["H", "C", "O", "F", "Mg", "Al", "Si", "P", "S", "Cl", "Ti", "Ni", "Zn", "Zr", "Ru", "Pd", "Ag", "In", "Sn", "Ta", "W"], "about": "r²SCAN relaxations, from a learned potential's search, with the other methods as single points on those structures, scaled to their own lattices. They're at 0 K, with one guest in a small periodic cell. In our tests on 6 cases at interfaces, twice the area moved the lowest segregation energy by 0.04 eV on average (8% of the mean size, and at most 0.11 eV), and the change in the work of separation by 0.07 eV on average (8% of the mean size, and at most 0.18 eV). Harder searches on other potentials found a form over 0.05 eV lower, in the bulk or at the interface, in none of 20 random cases, and on the faces in 4 of 20. None of those tests had a compound wire or SiO2. This sort missed its lab check, of the sign of a guest's effect on adhesion. With the guest in the lowest form that counted on either face, r²SCAN (in some cases r²SCAN+rVV10) had the right sign in 12 of 13 cases where it lowers a measured adhesion, and in 6 of 11 where it raises one (3 of 11 before we found values on oxides' faces unsound, and stopped counting them). With the guest kept on the wire's face those were 9 of 13 and 9 of 11. Most of the measurements are loose, and a bare face can be far more reactive than a real one."}, {"for": ["Mn", "Co"], "about": "r²SCAN relaxations, from a learned potential's search, with the other methods as single points on those structures, scaled to their own lattices. They're at 0 K, with one guest in a small periodic cell. In our tests on 6 cases at interfaces, twice the area moved the lowest segregation energy by 0.04 eV on average (8% of the mean size, and at most 0.11 eV), and the change in the work of separation by 0.07 eV on average (8% of the mean size, and at most 0.18 eV). Harder searches on other potentials found a form over 0.05 eV lower, in the bulk or at the interface, in none of 20 random cases, and on the faces in 4 of 20. None of those tests had a compound wire or SiO2. This sort missed its lab check, of the sign of a guest's effect on adhesion. With the guest in the lowest form that counted on either face, r²SCAN (in some cases r²SCAN+rVV10) had the right sign in 12 of 13 cases where it lowers a measured adhesion, and in 6 of 11 where it raises one (3 of 11 before we found values on oxides' faces unsound, and stopped counting them). With the guest kept on the wire's face those were 9 of 13 and 9 of 11. Most of the measurements are loose, and a bare face can be far more reactive than a real one."}], "members": [{"member": "H", "note": "In r²SCAN, PBEsol and RPBE, on the faces, the cell without the guest is magnetic, and the guest can change its moments. ", "r²SCAN": -0.27, "PBEsol": -0.47, "RPBE": -0.05}, {"member": "C", "note": "In r²SCAN, PBEsol and RPBE, on the faces, the cell without the guest is magnetic, and the guest can change its moments. ", "r²SCAN": 0.02, "PBEsol": -0.08, "RPBE": 0.41}, {"member": "O", "note": "In r²SCAN, PBEsol and RPBE, on the faces, the cell without the guest is magnetic, and the guest can change its moments. ", "r²SCAN": -0.84, "PBEsol": -0.87, "RPBE": -0.7}, {"member": "F", "note": "In r²SCAN, PBEsol and RPBE, on the faces, the cell without the guest is magnetic, and the guest can change its moments. ", "r²SCAN": -1.84, "PBEsol": -1.97, "RPBE": -1.69}, {"member": "Mg", "note": "In r²SCAN, PBEsol and RPBE, on the faces, the cell without the guest is magnetic, and the guest can change its moments. ", "r²SCAN": 0.46, "PBEsol": 0.35, "RPBE": 0.54}, {"member": "Al", "note": "In RPBE, at the interface, there's no value. Another form or spin state lies over 0.05 eV below r²SCAN's lowest there, in that method. In r²SCAN, PBEsol and RPBE, on the faces, the cell without the guest is magnetic, and the guest can change its moments. ", "r²SCAN": 0.12, "PBEsol": 0.16}, {"member": "Si", "note": "In r²SCAN, PBEsol and RPBE, on the faces, the cell without the guest is magnetic, and the guest can change its moments. ", "r²SCAN": 0.13, "PBEsol": 0.18, "RPBE": 0.24}, {"member": "P", "note": "In r²SCAN, PBEsol and RPBE, on the faces, the cell without the guest is magnetic, and the guest can change its moments. ", "r²SCAN": -0.14, "PBEsol": -0.06, "RPBE": -0.03}, {"member": "S", "note": "In r²SCAN, PBEsol and RPBE, on the faces, the cell without the guest is magnetic, and the guest can change its moments. ", "r²SCAN": -1.17, "PBEsol": -0.98, "RPBE": -1.03}, {"member": "Cl", "note": "In r²SCAN, PBEsol and RPBE, on the faces, the cell without the guest is magnetic, and the guest can change its moments. ", "r²SCAN": -3.04, "PBEsol": -2.83, "RPBE": -2.71}, {"member": "Ti", "note": "In r²SCAN, PBEsol and RPBE, on the faces, the cell without the guest is magnetic, and the guest can change its moments. ", "r²SCAN": 1.79, "PBEsol": 1.78, "RPBE": 1.65}, {"member": "Mn", "r²SCAN": 0.61, "PBEsol": 0.76, "RPBE": 0.69}, {"member": "Co", "r²SCAN": 0.23, "PBEsol": 0.2, "RPBE": 0.2}, {"member": "Ni", "note": "In r²SCAN, PBEsol and RPBE, on the faces, the cell without the guest is magnetic, and the guest can change its moments. ", "r²SCAN": 0.07, "PBEsol": 0.07, "RPBE": 0.05}, {"member": "Zn", "note": "In r²SCAN, PBEsol and RPBE, on the faces, the cell without the guest is magnetic, and the guest can change its moments. ", "r²SCAN": -0.17, "PBEsol": -0.18, "RPBE": -0.14}, {"member": "Zr", "note": "In r²SCAN, PBEsol and RPBE, on the faces, the cell without the guest is magnetic, and the guest can change its moments. ", "r²SCAN": 1.68, "PBEsol": 1.71, "RPBE": 1.92}, {"member": "Ru", "note": "In r²SCAN, PBEsol and RPBE, on the faces, the cell without the guest is magnetic, and the guest can change its moments. ", "r²SCAN": 0.29, "PBEsol": 0.27, "RPBE": 0.3}, {"member": "Pd", "note": "In r²SCAN, PBEsol and RPBE, on the faces, the cell without the guest is magnetic, and the guest can change its moments. ", "r²SCAN": -0.2, "PBEsol": -0.16, "RPBE": -0.09}, {"member": "Ag", "note": "In r²SCAN, PBEsol and RPBE, on the faces, the cell without the guest is magnetic, and the guest can change its moments. ", "r²SCAN": -0.54, "PBEsol": -0.5, "RPBE": -0.42}, {"member": "In", "note": "In r²SCAN, PBEsol and RPBE, on the faces, the cell without the guest is magnetic, and the guest can change its moments. ", "r²SCAN": -1.11, "PBEsol": -1.12, "RPBE": -0.85}, {"member": "Sn", "note": "In r²SCAN, PBEsol and RPBE, on the faces, the cell without the guest is magnetic, and the guest can change its moments. ", "r²SCAN": -1.21, "PBEsol": -1.18, "RPBE": -0.87}, {"member": "Ta", "note": "In r²SCAN, PBEsol and RPBE, on the faces, the cell without the guest is magnetic, and the guest can change its moments. ", "r²SCAN": 1.38, "PBEsol": 1.43, "RPBE": 1.33}, {"member": "W", "note": "In r²SCAN, PBEsol and RPBE, on the faces, the cell without the guest is magnetic, and the guest can change its moments. ", "r²SCAN": 0.7, "PBEsol": 0.85, "RPBE": 0.67}], "agreement": {"margin": 0.05, "PBEsol against r²SCAN": {"on_each_member's_sign": {"agree": 22, "disagree": 0, "too_close_to_tell": 1}, "on_each_pair's_order": {"agree": 242, "disagree": 1, "too_close_to_tell": 10}, "mean_difference": 0.0178, "mean_absolute_difference_as_percent_of_the_mean_size": 9.5, "mean_absolute_difference_in_changes_between_members_as_percent_of_their_mean_size": 9.2}, "RPBE against r²SCAN": {"on_each_member's_sign": {"agree": 18, "disagree": 0, "too_close_to_tell": 4}, "on_each_pair's_order": {"agree": 217, "disagree": 5, "too_close_to_tell": 9}, "mean_difference": 0.118, "mean_absolute_difference_as_percent_of_the_mean_size": 17.5, "mean_absolute_difference_in_changes_between_members_as_percent_of_their_mean_size": 12.6}}}, {"quantity": "change in the ideal work of separation, in eV for each guest, when the interface is parted into two free faces, with the guest on the face of the other material", "methods_and_checks": [{"for": ["H", "C", "O", "F", "Mg", "Al", "Si", "P", "S", "Cl", "Ti", "Ni", "Zn", "Zr", "Ru", "Pd", "Ag", "In", "Sn", "Ta", "W"], "about": "r²SCAN relaxations, from a learned potential's search, with the other methods as single points on those structures, scaled to their own lattices. They're at 0 K, with one guest in a small periodic cell. In our tests on 6 cases at interfaces, twice the area moved the lowest segregation energy by 0.04 eV on average (8% of the mean size, and at most 0.11 eV), and the change in the work of separation by 0.07 eV on average (8% of the mean size, and at most 0.18 eV). Harder searches on other potentials found a form over 0.05 eV lower, in the bulk or at the interface, in none of 20 random cases, and on the faces in 4 of 20. None of those tests had a compound wire or SiO2. This sort missed its lab check, of the sign of a guest's effect on adhesion. With the guest in the lowest form that counted on either face, r²SCAN (in some cases r²SCAN+rVV10) had the right sign in 12 of 13 cases where it lowers a measured adhesion, and in 6 of 11 where it raises one (3 of 11 before we found values on oxides' faces unsound, and stopped counting them). With the guest kept on the wire's face those were 9 of 13 and 9 of 11. Most of the measurements are loose, and a bare face can be far more reactive than a real one."}, {"for": ["Mn", "Co"], "about": "r²SCAN relaxations, from a learned potential's search, with the other methods as single points on those structures, scaled to their own lattices. They're at 0 K, with one guest in a small periodic cell. In our tests on 6 cases at interfaces, twice the area moved the lowest segregation energy by 0.04 eV on average (8% of the mean size, and at most 0.11 eV), and the change in the work of separation by 0.07 eV on average (8% of the mean size, and at most 0.18 eV). Harder searches on other potentials found a form over 0.05 eV lower, in the bulk or at the interface, in none of 20 random cases, and on the faces in 4 of 20. None of those tests had a compound wire or SiO2. This sort missed its lab check, of the sign of a guest's effect on adhesion. With the guest in the lowest form that counted on either face, r²SCAN (in some cases r²SCAN+rVV10) had the right sign in 12 of 13 cases where it lowers a measured adhesion, and in 6 of 11 where it raises one (3 of 11 before we found values on oxides' faces unsound, and stopped counting them). With the guest kept on the wire's face those were 9 of 13 and 9 of 11. Most of the measurements are loose, and a bare face can be far more reactive than a real one."}], "members": [{"member": "H", "note": "In r²SCAN, PBEsol and RPBE, on the faces, the cell without the guest is magnetic, and the guest can change its moments. ", "r²SCAN": -2.02, "PBEsol": -2.35, "RPBE": -1.91}, {"member": "C", "note": "In r²SCAN, PBEsol and RPBE, on the faces, the cell without the guest is magnetic, and the guest can change its moments. ", "r²SCAN": -0.34, "PBEsol": -1.79, "RPBE": 0.04}, {"member": "O", "note": "In r²SCAN, PBEsol and RPBE, on the faces, the cell without the guest is magnetic, and the guest can change its moments. ", "r²SCAN": -0.2, "PBEsol": -0.65, "RPBE": -0.43}, {"member": "F", "note": "In r²SCAN, PBEsol and RPBE, on the faces, the cell without the guest is magnetic, and the guest can change its moments. ", "r²SCAN": -1.88, "PBEsol": -2.47, "RPBE": -2.03}, {"member": "Mg", "note": "In r²SCAN, PBEsol and RPBE, on the faces, the cell without the guest is magnetic, and the guest can change its moments. ", "r²SCAN": -1.01, "PBEsol": -1.54, "RPBE": -0.77}, {"member": "Al", "note": "In RPBE, at the interface, there's no value. Another form or spin state lies over 0.05 eV below r²SCAN's lowest there, in that method. In r²SCAN, PBEsol and RPBE, on the faces, the cell without the guest is magnetic, and the guest can change its moments. ", "r²SCAN": -1.38, "PBEsol": -1.86}, {"member": "Si", "note": "In r²SCAN, PBEsol and RPBE, on the faces, the cell without the guest is magnetic, and the guest can change its moments. ", "r²SCAN": -0.77, "PBEsol": -1.28, "RPBE": -0.66}, {"member": "P", "note": "In r²SCAN, PBEsol and RPBE, on the faces, the cell without the guest is magnetic, and the guest can change its moments. ", "r²SCAN": -0.87, "PBEsol": -1.6, "RPBE": -0.86}, {"member": "S", "note": "In r²SCAN, PBEsol and RPBE, on the faces, the cell without the guest is magnetic, and the guest can change its moments. ", "r²SCAN": -0.51, "PBEsol": -1.11, "RPBE": -0.59}, {"member": "Cl", "note": "In r²SCAN, PBEsol and RPBE, on the faces, the cell without the guest is magnetic, and the guest can change its moments. ", "r²SCAN": -2.85, "PBEsol": -2.97, "RPBE": -2.76}, {"member": "Ti", "note": "In r²SCAN, PBEsol and RPBE, on the faces, the cell without the guest is magnetic, and the guest can change its moments. ", "r²SCAN": -1.22, "PBEsol": -1.94, "RPBE": -1.11}, {"member": "Mn", "r²SCAN": -0.62, "PBEsol": -1.04, "RPBE": -0.54}, {"member": "Co", "r²SCAN": -0.07, "PBEsol": -0.37, "RPBE": -0.07}, {"member": "Ni", "note": "In r²SCAN, PBEsol and RPBE, on the faces, the cell without the guest is magnetic, and the guest can change its moments. ", "r²SCAN": 0.09, "PBEsol": -0.01, "RPBE": 0.25}, {"member": "Zn", "note": "In r²SCAN, PBEsol and RPBE, on the faces, the cell without the guest is magnetic, and the guest can change its moments. ", "r²SCAN": -0.37, "PBEsol": -0.93, "RPBE": -0.5}, {"member": "Zr", "note": "In r²SCAN, PBEsol and RPBE, on the faces, the cell without the guest is magnetic, and the guest can change its moments. ", "r²SCAN": -1.47, "PBEsol": -2.14, "RPBE": -1.19}, {"member": "Ru", "note": "In r²SCAN, PBEsol and RPBE, on the faces, the cell without the guest is magnetic, and the guest can change its moments. ", "r²SCAN": 0.33, "PBEsol": -0.09, "RPBE": 0.31}, {"member": "Pd", "note": "In r²SCAN, PBEsol and RPBE, on the faces, the cell without the guest is magnetic, and the guest can change its moments. ", "r²SCAN": 0.89, "PBEsol": 0.49, "RPBE": 0.64}, {"member": "Ag", "note": "In r²SCAN, PBEsol and RPBE, on the faces, the cell without the guest is magnetic, and the guest can change its moments. ", "r²SCAN": 0.04, "PBEsol": -0.01, "RPBE": -0.27}, {"member": "In", "note": "In r²SCAN, PBEsol and RPBE, on the faces, the cell without the guest is magnetic, and the guest can change its moments. ", "r²SCAN": -1.5, "PBEsol": -2.06, "RPBE": -1.48}, {"member": "Sn", "note": "In r²SCAN, PBEsol and RPBE, on the faces, the cell without the guest is magnetic, and the guest can change its moments. ", "r²SCAN": -1.93, "PBEsol": -2.4, "RPBE": -1.76}, {"member": "Ta", "note": "In r²SCAN, PBEsol and RPBE, on the faces, the cell without the guest is magnetic, and the guest can change its moments. ", "r²SCAN": -0.78, "PBEsol": -1.38, "RPBE": -0.67}, {"member": "W", "note": "In r²SCAN, PBEsol and RPBE, on the faces, the cell without the guest is magnetic, and the guest can change its moments. ", "r²SCAN": -0.7, "PBEsol": -1.37, "RPBE": -0.77}], "agreement": {"margin": 0.05, "PBEsol against r²SCAN": {"on_each_member's_sign": {"agree": 20, "disagree": 1, "too_close_to_tell": 2}, "on_each_pair's_order": {"agree": 232, "disagree": 14, "too_close_to_tell": 7}, "mean_difference": -0.51, "mean_absolute_difference_as_percent_of_the_mean_size": 53.7, "mean_absolute_difference_in_changes_between_members_as_percent_of_their_mean_size": 28.3}, "RPBE against r²SCAN": {"on_each_member's_sign": {"agree": 20, "disagree": 0, "too_close_to_tell": 2}, "on_each_pair's_order": {"agree": 215, "disagree": 8, "too_close_to_tell": 8}, "mean_difference": 0.0286, "mean_absolute_difference_as_percent_of_the_mean_size": 15.2, "mean_absolute_difference_in_changes_between_members_as_percent_of_their_mean_size": 19.9}}}]}